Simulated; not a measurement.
{"formula": "ZnSnGe2O6", "space_group": "C2/c", "property": "band gap", "method": {"name": "HSE06, without phonons or spin–orbit coupling, but for the values that name the coupling", "program": "dft", "known_error": "In our tests on 31 oxides and halides of Zn, Cd, Ga, In, Ge, Sn or Sb, HSE06's gap was nearly always narrower than the measured one, by 0.55 eV on average."}, "notes": ["HSE06's band edges were sought on its k-mesh, at points where the ground state's bands lie at or near their edges, and where its own levels pointed to a narrower gap. So a place that symmetry doesn't fix is usually taken from those bands, and is only rough.", "The change that spin–orbit coupling makes to the gap is from HSE06 made self-consistent with it.", "Coordinates of k are in the reciprocal axes of the conventional cell."], "caution": "The crystal's structure or ground state is in some doubt; see the notes after the results.", "structure": {"cell": {"a": 10.975, "b": 10.088, "c": 5.618, "beta": 109.67}, "sites": [["Zn", "4e", 0, 0.2184, 0.25], ["Sn", "4e", 0, 0.6465, 0.25], ["Ge", "8f", 0.2248, 0.0963, 0.7035], ["O", "8f", 0.0856, 0.1956, 0.61], ["O", "8f", 0.1366, 0.3129, 0.1521], ["O", "8f", 0.211, 0.0338, 0.4006]], "relaxed_in": "r²SCAN", "starting_structure": "a calculated one from the Alexandria database"}, "values": {"band_gap_eV": 3.32, "gap_type": "indirect", "valence_top_at": "Γ", "conduction_bottom_at": "near k = (0.63, 0, −0.02)", "least_direct_gap_eV": 3.42, "least_direct_gap_at": "near k = (0.51, 0, −0.01)", "band_gap_with_spin_orbit_eV": 3.32, "least_direct_gap_with_spin_orbit_eV": 3.41}, "ground_state": {"method": "r²SCAN", "program": "dft", "energy_above_hull_meV_per_atom": 106, "band_gap_eV": 2.65, "band_gap_with_spin_orbit_eV": 2.64, "magnetic_order": "none"}, "notes_on_the_results": {"notes": ["The remaining notes are on the crystal's structure and ground state.", "Learned potentials relaxed some other structures of this formula and put them higher, and DFT didn't calculate them, so one may still be lower."]}, "run_times": {"this_property": ["HSE06 single point with band energies, 2 runs (20 atoms): 17 s (12 k-points, bands at 2 k-points) and 30 s (36 k-points, bands at 6 k-points) on 16 vCPUs (AMD EPYC).", "HSE06+SOC single point with band energies (20 atoms, 12 k-points, bands at 2 k-points): 71 s on 32 vCPUs (AMD EPYC).", "Together these used 50 vCPU-minutes."]}}